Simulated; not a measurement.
{"formula": "Ba2Zr2Si3O12", "space_group": "P2_13", "property": "band gap under pressure", "method": {"name": "r²SCAN, from cells of slightly less and more volume with the shape and atoms relaxed, at 0 K", "program": "dft", "known_error": "In our tests of r²SCAN on nine mostly stiff crystals without moments, the gap's dE/d ln V was on average 1.0 eV from the measured one and its dE/dP 7 meV per GPa, though a soft crystal's error per GPa can be many times that."}, "notes": ["The remaining notes are on the crystal's structure and ground state.", "The gap in r²SCAN is typically 20 to 30% too narrow, by our tests."], "caution": "Some of these results are doubtful; see the notes after them.", "structure": {"cell": {"a": 10.332}, "sites": [["Ba", "4a", 0.0508, 0.0508, 0.0508], ["Ba", "4a", 0.8206, 0.8206, 0.8206], ["Zr", "4a", 0.3353, 0.3353, 0.3353], ["Zr", "4a", 0.6045, 0.6045, 0.6045], ["Si", "12b", 0.0234, 0.211, 0.378], ["O", "12b", 0.0148, 0.5488, 0.7661], ["O", "12b", 0.0157, 0.0639, 0.3211], ["O", "12b", 0.0535, 0.807, 0.2214], ["O", "12b", 0.0952, 0.8283, 0.7492]], "relaxed_in": "r²SCAN", "starting_structure": "a calculated one from the Materials Project"}, "values": {"gap_slope_with_pressure_meV_per_GPa": null, "gap_slope_with_log_volume_eV": null, "least_direct_gap_slope_with_log_volume_eV": null, "hydrostatic_bulk_modulus_GPa": 73.6}, "ground_state": {"method": "r²SCAN", "program": "dft", "energy_above_hull_meV_per_atom": 23, "band_gap_eV": 5.08, "magnetic_order": "none"}, "notes_on_the_results": {"notes": ["With 2% less and more volume (steps of 0.02 in ln V), and the shape and atoms relaxed, the pressure changes by +1.49 and −1.45 GPa, which is a bulk modulus of 73.6 GPa.", "The r²SCAN gap changes by +112 meV when squeezed and by −129 meV when stretched. Those make no single slope. The squeezed side alone gives a dE/d ln V of −5.60 eV and the stretched side −6.44, and neither counts as a result.", "The least direct gap changes by +116 meV when squeezed and by −133 meV when stretched. Those make no single slope. The squeezed side alone gives a dE/d ln V of −5.79 eV and the stretched side −6.65, and neither counts as a result.", "A small strain leads to a lower energy, so the structure may be unstable, and these results are for it with its symmetry kept."]}, "run_times": {"this_property": ["r²SCAN relaxation in a fixed cell, 3 runs (76 atoms, 54 k-points): from 46 s (2 steps) to 2.6 min (7 steps) on 16 vCPUs (Intel Xeon), summing to 5.2 min.", "r²SCAN single point with band energies, 3 runs (76 atoms, 3×3×3 k-mesh): from 39 s to 73 s (both of those: bands at 26 k-points) on 16 vCPUs, summing to 2.7 min.", "Together these used 2.1 vCPU-hours."]}}